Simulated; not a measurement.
{"formula": "Zr3Fe8Al", "space_group": "P3m1", "property": "Bader charges", "method": {"name": "r²SCAN, with Bader's analysis of the density", "program": "our DFT code", "known_error": "In our tests on over 100 crystals, our DFT code's and VASP's mean charges of an element differed by 0.01 e in the median, and by about 0.3 e at most, in perchlorates, where our DFT code's match a calculation with all the electrons."}, "notes": ["Sites are numbered by element in the order of the structure's list, and are given only where an element's atoms differ by 0.05 e or more.", "A Bader charge is not an oxidation state: in a salt it's usually smaller, and in an alloy it also counts how the atoms share the space.", "Our own script averages the atoms' charges, and gives any maximum of the density on a bond between two like atoms of a non-metal or metalloid to those atoms.", "Electrons between the atoms, as in an electride, count as an atom's unless the density has a maximum there.", "The remaining notes are on the crystal's structure and ground state.", "r²SCAN puts the magnetic metals Cr, Fe and Co too low in energy beside many of their compounds, so one that has been made can seem unstable, most of all where that element is among its competing phases.", "r²SCAN can give a metal moments that are too large, or that the real one lacks, and can choose the wrong order."], "caution": "The crystal's structure or ground state is in some doubt; see the notes after the results.", "structure": {"cell": {"a": 4.961, "c": 8.084}, "sites": [["Zr", "1a", 0, 0, 0], ["Zr", "1a", 0, 0, 0.3841], ["Zr", "1b", "1/3", "2/3", 0.5193], ["Fe", "1c", "2/3", "1/3", 0.4444], ["Fe", "1c", "2/3", "1/3", 0.9435], ["Fe", "3d", 0.4982, 0.5018, 0.193], ["Fe", "3d", 0.8331, 0.1669, 0.698], ["Al", "1b", "1/3", "2/3", 0.8887]], "relaxed_in": "r²SCAN", "starting_structure": "a guess, made by putting other elements into another crystal's structure, and relaxing or resizing it with learned potentials"}, "values": {"mean_charges_e": {"Zr": 1.36, "Fe": -0.59, "Al": 0.61}, "charges_of_unlike_sites_e": {"Fe1": -0.62, "Fe2": -0.51, "Fe3": -0.61, "Fe4": -0.58}, "mean_basin_volumes_Å3": {"Zr": 14.2, "Fe": 14.6, "Al": 13.0}}, "ground_state": {"method": "r²SCAN", "program": "our DFT code", "energy_above_hull_meV_per_atom": 30, "magnetic_order": "ferrimagnetic"}, "notes_on_the_results": {"notes": ["The remaining notes are on the crystal's structure and ground state.", "Another structure of this formula, one from the Materials Project in space group R3m, lies 17 meV per atom below the crystal."]}, "run_times": {"this_property": ["Our DFT code, r²SCAN single point with Bader charges (12 atoms, 600 k-points, spin-polarised): 95 s on 16 vCPUs (Intel Xeon)."]}}